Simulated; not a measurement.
{"formula": "Pd2AsTe", "space_group": "P-6m2", "property": "optical response and colour of a metal", "method": {"name": "r²SCAN", "program": "dft", "known_error": "In our tests on 21 metals, its reflectance near 633 nm missed the measured one by 4 percentage points in the median, but by 19 to 28 in copper, TiN and AuAl₂, and in an earlier test by 38 in VN."}, "notes": ["The spectrum is that of independent particles, without local fields or spin–orbit coupling. The free electrons' damping isn't calculated, but taken as 0.1 eV. The transitions between bands are smeared by 0.1 eV, and their lifetimes, which would smooth peaks and dips, are left out.", "A reflectance is a flat surface's at normal incidence, and the colour is that of its mirror reflection in daylight. They and ε are means over polarisations. The film is free-standing and has that mean ε, and the sunlight is AM1.5G. The sphere is far smaller than the wavelength, and a value for a range is a mean over photon energy.", "The lowest plasmon is taken as the first energy at which ε₁ rises through zero with an ε₂ under 2, or under 5 if that zero is sharp. The strongest peak of energy loss can lie far higher. Over 8 eV ε₁ often grazes zero, so the plasmon can be many eV wide, and another zero could have counted. Its energy hasn't been tested against measurement."], "values": {"unscreened_plasma_energy_of_free_electrons_eV": 5.82, "least_unscreened_plasma_energy_over_polarisations_eV": 5.63, "polarisation_of_plasmon_and_onset": "none, as they are those of the mean ε", "lowest_plasmon_eV": 17.79, "interband_onset_eV": null, "reflectance_percent": {"450 nm": 62, "550 nm": 69, "633 nm": 71, "650 nm": 72}, "permittivity_at_633_nm": {"ε1": -14, "ε2": 14}, "interband_ε2": {"0.5 eV": 113, "0.75 eV": 79, "1 eV": 43, "1.25 eV": 26, "1.5 eV": 20, "2 eV": 13, "3 eV": 7.2, "5 eV": 6.1}, "plasmonic_quality_−ε1/ε2_at_633_nm": 0.96, "colour_CIELAB": {"L*": 87, "a*": -2, "b*": 5, "C*": 6}, "sunlight_absorbed_by_an_opaque_piece_percent": 27, "daylight_through_a_10_nm_film_percent": 29, "width_of_hyperbolic_range_eV": 0.0, "absorption_of_a_small_sphere_in_water_um2_per_um3": {"400 to 700 nm": 24, "700 to 1350 nm": 3.3}, "mean_interband_ε2_from_800_to_2500_nm": 53}, "structure": {"cell": {"a": 3.98, "c": 5.732}, "sites": [["Pd", "2g", 0, 0, 0.2351], ["As", "1c", "1/3", "2/3", 0], ["Te", "1f", "2/3", "1/3", 0.5]], "relaxed_in": "r²SCAN", "starting_structure": "a guess, made by putting other elements into another crystal's structure, and relaxing or resizing it with learned potentials"}, "ground_state": {"method": "r²SCAN", "program": "dft", "energy_above_hull_meV_per_atom": 85, "magnetic_order": "none"}, "notes_on_the_results": {"notes": ["The free electrons' plasma energy is 5.82 eV (5.6 across c and 6.2 along c). The mean ε₁ first rises through zero at 3.72 eV, but with an ε₂ of 5.7 that is too damped to count as a plasmon. The lowest zero that is sharp, or has little loss, is the plasmon at 17.79 eV.", "Up to 8 eV, the mean ε₂ of the transitions between bands has local peaks of 113 at 0.5 eV and 7.9 at 4.5 eV. It is already over 1 at 0.3 eV, the lowest energy that is looked at, so no onset is given. A clear window, in which it stays under 1 just above the plasmon, is looked for only where the plasmon lies under 5 eV.", "At 633 nm, by axis, ε is −11 + 15i across c and −19 + 13i along c. Depending on the polarisation, it reflects 67% across c and 79% along c, a contrast of 12 points.", "Between 0.5 and 5 eV, a small sphere of it in water absorbs with its most prominent peak at 3.34 eV, where its cross-section for each volume is 65 μm² per μm³ and ε is −1.5 + 3.7i for the polarisation that absorbs most. The sphere's plasmon needs ε₁ near −3.5 and a small ε₂.", "From 5.20 eV to 5.88 eV, ε₁ is negative for one polarisation and positive for another, and that is the widest of several such stretches. But to count as hyperbolic it has to be larger in size than ε₂ in both, and no such range is 0.05 eV wide. Within that stretch it comes nearest at 5.40 eV, where ε is 0.66 + 5.7i across c and −1.3 + 6.4i along c.", "The remaining notes are on the crystal's structure and ground state.", "Another structure of this formula, one from Alexandria in space group P2_1/c, lies 38 meV per atom below the crystal."]}, "run_times": {"this_property": ["r²SCAN single point with independent-particle optics (4 atoms, 968 k-points, 69 bands, k·p interpolation between the k-points): 99 s on 4 vCPUs (Intel Xeon)."]}}